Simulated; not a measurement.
{"formula": "Sc5Zr4Zn", "space_group": "P4/mmm", "property": "Bader charges", "method": {"name": "r²SCAN, with Bader's analysis of the density", "program": "our DFT code", "known_error": "In our tests on over 100 crystals, our DFT code's and VASP's mean charges of an element differed by 0.01 e in the median, and by about 0.3 e at most, in perchlorates, where our DFT code's match a calculation with all the electrons."}, "notes": ["Sites are numbered by element in the order of the structure's list, and are given only where an element's atoms differ by 0.05 e or more.", "A Bader charge is not an oxidation state: in a salt it's usually smaller, and in an alloy it also counts how the atoms share the space.", "Our own script averages the atoms' charges, and gives any maximum of the density on a bond between two like atoms of a non-metal or metalloid to those atoms.", "Electrons between the atoms, as in an electride, count as an atom's unless the density has a maximum there."], "caution": "The crystal's structure or ground state is in some doubt; see the notes after the results.", "structure": {"cell": {"a": 3.225, "c": 21.858}, "sites": [["Sc", "1a", 0, 0, 0], ["Sc", "2g", 0, 0, 0.2089], ["Sc", "2g", 0, 0, 0.4179], ["Zr", "2h", 0.5, 0.5, 0.1049], ["Zr", "2h", 0.5, 0.5, 0.3151], ["Zn", "1d", 0.5, 0.5, 0.5]], "relaxed_in": "r²SCAN", "starting_structure": "a calculated one from the Alexandria database"}, "values": {"mean_charges_e": {"Sc": 1.12, "Zr": -1.02, "Zn": -1.5}, "charges_of_unlike_sites_e": {"Sc1": 1.04, "Sc2": 1.03, "Sc3": 1.25, "Zr1": -1.07, "Zr2": -0.98}, "mean_basin_volumes_Å3": {"Sc": 14.5, "Zr": 32.3, "Zn": 25.6}}, "ground_state": {"method": "r²SCAN", "program": "our DFT code", "energy_above_hull_meV_per_atom": 56, "magnetic_order": "ferrimagnetic", "kind_of_order_is_decided_in_this_method": false}, "notes_on_the_results": {"notes": ["The remaining notes are on the crystal's structure and ground state.", "DFT often gives a metal weak moments that the real one lacks, so this one's may not be real."]}, "run_times": {"this_property": ["Our DFT code, r²SCAN single point with Bader charges, 2 runs (10 atoms, 484 k-points, spin-polarised): 33 to 52 s each on 16 vCPUs (AMD EPYC)."]}}